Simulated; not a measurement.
{"series": "Cr_W in monolayer WSe₂", "what_changes": "the biaxial strain", "about": "These values are gathered from the members' own records, and the series may have further members that aren't given here. A pair of members is compared in the methods that have both. The methods disagree on it if two put it in opposite orders, each by more than any stated margin, and it's otherwise too close to tell if one is within that margin. Signs are counted likewise. A percentage is null where the mean size is within the margin. Agreement between methods doesn't show that they're right.", "quantities": [{"quantity": "the neutral defect's formation energy, with every element from its own phase, in eV", "methods_and_checks": ["Plane-wave DFT, of single defects or pairs in free-standing monolayers, in cells of 72 to 252 sites at Γ, with no spin–orbit coupling. Each charge's lowest shape and spin was searched for, and charged cells are corrected to a lone defect. HSE06, r²SCAN+rVV10 and rev-vdW-DF2 are relaxed on their own lattices. The screened hybrid, whose exact exchange follows the sheet's screening, is a single point on HSE06's structure. X_Y is X on a site of Y, v a vacancy, ad an adatom and i an interstitial. The levels missed their lab check, by about 15% of the gap against 12 that were measured on substrates, and ordered those no better than chance. HSE06's type of doping was right in 24 of 26 cases. No formation energy was checked against a measurement."], "members": [{"member": "-2%", "note": "Its reservoir is a metal that HSE06 suits poorly.", "HSE06": 1.21, "r²SCAN+rVV10": 0.57, "rev-vdW-DF2": 0.25}, {"member": "0%", "note": "Its reservoir is a metal that HSE06 suits poorly.", "HSE06": 1.17, "r²SCAN+rVV10": 0.6, "rev-vdW-DF2": 0.35}, {"member": "+2%", "note": "Its reservoir is a metal that HSE06 suits poorly.", "HSE06": 1.07, "r²SCAN+rVV10": 0.59, "rev-vdW-DF2": 0.42}, {"member": "+4%", "note": "Its reservoir is a metal that HSE06 suits poorly.", "HSE06": 0.9, "r²SCAN+rVV10": 0.51, "rev-vdW-DF2": 0.48}], "agreement": {"margin": 0.1, "all methods": {"on_each_member's_sign": {"agree": 4, "disagree": 0}, "on_each_pair's_order": {"agree": 0, "disagree": 3, "too_close_to_tell": 3}}, "r²SCAN+rVV10 against HSE06": {"on_each_member's_sign": {"agree": 4, "disagree": 0}, "on_each_pair's_order": {"agree": 0, "disagree": 0, "too_close_to_tell": 6}, "mean_difference": -0.52, "mean_absolute_difference_as_percent_of_the_mean_size": 47.8, "mean_absolute_difference_in_changes_between_members_as_percent_of_their_mean_size": 81.6}, "rev-vdW-DF2 against HSE06": {"on_each_member's_sign": {"agree": 4, "disagree": 0}, "on_each_pair's_order": {"agree": 0, "disagree": 3, "too_close_to_tell": 3}, "mean_difference": -0.713, "mean_absolute_difference_as_percent_of_the_mean_size": 65.5, "mean_absolute_difference_in_changes_between_members_as_percent_of_their_mean_size": 173.8}}}, {"quantity": "the (+1/0) level, in eV above the middle of each method's own gap", "methods_and_checks": ["Plane-wave DFT, of single defects or pairs in free-standing monolayers, in cells of 72 to 252 sites at Γ, with no spin–orbit coupling. Each charge's lowest shape and spin was searched for, and charged cells are corrected to a lone defect. HSE06, r²SCAN+rVV10 and rev-vdW-DF2 are relaxed on their own lattices. The screened hybrid, whose exact exchange follows the sheet's screening, is a single point on HSE06's structure. X_Y is X on a site of Y, v a vacancy, ad an adatom and i an interstitial. The levels missed their lab check, by about 15% of the gap against 12 that were measured on substrates, and ordered those no better than chance. HSE06's type of doping was right in 24 of 26 cases. No formation energy was checked against a measurement."], "members": [{"member": "-2%", "note": "HSE06's gap is 2.15 eV.", "HSE06": -1.26, "screened hybrid": -1.24}, {"member": "0%", "note": "HSE06's gap is 2.08 eV.", "HSE06": -1.21, "screened hybrid": -1.2}, {"member": "+2%", "note": "HSE06's gap is 1.79 eV.", "HSE06": -1.03, "screened hybrid": -1.02, "r²SCAN+rVV10": -0.97}, {"member": "+4%", "note": "HSE06's gap is 1.49 eV.", "HSE06": -0.88, "screened hybrid": -0.88, "r²SCAN+rVV10": -0.8}], "agreement": {"margin": 0.1, "all methods": {"on_each_member's_sign": {"agree": 4, "disagree": 0}, "on_each_pair's_order": {"agree": 5, "disagree": 0, "too_close_to_tell": 1}}, "screened hybrid against HSE06": {"on_each_member's_sign": {"agree": 4, "disagree": 0}, "on_each_pair's_order": {"agree": 5, "disagree": 0, "too_close_to_tell": 1}, "mean_difference": 0.01, "mean_absolute_difference_as_percent_of_the_mean_size": 0.9, "mean_absolute_difference_in_changes_between_members_as_percent_of_their_mean_size": 4.5}, "r²SCAN+rVV10 against HSE06": {"on_each_member's_sign": {"agree": 2, "disagree": 0}, "on_each_pair's_order": {"agree": 1, "disagree": 0}, "mean_difference": 0.07, "mean_absolute_difference_as_percent_of_the_mean_size": 7.3, "mean_absolute_difference_in_changes_between_members_as_percent_of_their_mean_size": 13.3}}}, {"quantity": "the (0/-1) level, in eV above the middle of each method's own gap", "methods_and_checks": ["Plane-wave DFT, of single defects or pairs in free-standing monolayers, in cells of 72 to 252 sites at Γ, with no spin–orbit coupling. Each charge's lowest shape and spin was searched for, and charged cells are corrected to a lone defect. HSE06, r²SCAN+rVV10 and rev-vdW-DF2 are relaxed on their own lattices. The screened hybrid, whose exact exchange follows the sheet's screening, is a single point on HSE06's structure. X_Y is X on a site of Y, v a vacancy, ad an adatom and i an interstitial. The levels missed their lab check, by about 15% of the gap against 12 that were measured on substrates, and ordered those no better than chance. HSE06's type of doping was right in 24 of 26 cases. No formation energy was checked against a measurement."], "members": [{"member": "-2%", "note": "HSE06's gap is 2.15 eV.", "HSE06": 0.5, "screened hybrid": 0.57, "r²SCAN+rVV10": 0.61, "rev-vdW-DF2": 0.88}, {"member": "0%", "note": "HSE06's gap is 2.08 eV.", "HSE06": 0.46, "screened hybrid": 0.53, "r²SCAN+rVV10": 0.57, "rev-vdW-DF2": 0.77}, {"member": "+2%", "note": "HSE06's gap is 1.79 eV.", "HSE06": 0.54, "screened hybrid": 0.59, "r²SCAN+rVV10": 0.61, "rev-vdW-DF2": 0.77}, {"member": "+4%", "note": "HSE06's gap is 1.49 eV.", "HSE06": 0.58, "screened hybrid": 0.61, "r²SCAN+rVV10": 0.57, "rev-vdW-DF2": 0.68}], "agreement": {"margin": 0.1, "all methods": {"on_each_member's_sign": {"agree": 4, "disagree": 0}, "on_each_pair's_order": {"agree": 0, "disagree": 0, "too_close_to_tell": 6}}, "screened hybrid against HSE06": {"on_each_member's_sign": {"agree": 4, "disagree": 0}, "on_each_pair's_order": {"agree": 0, "disagree": 0, "too_close_to_tell": 6}, "mean_difference": 0.055, "mean_absolute_difference_as_percent_of_the_mean_size": 10.6, "mean_absolute_difference_in_changes_between_members_as_percent_of_their_mean_size": null}, "r²SCAN+rVV10 against HSE06": {"on_each_member's_sign": {"agree": 4, "disagree": 0}, "on_each_pair's_order": {"agree": 0, "disagree": 0, "too_close_to_tell": 6}, "mean_difference": 0.07, "mean_absolute_difference_as_percent_of_the_mean_size": 14.4, "mean_absolute_difference_in_changes_between_members_as_percent_of_their_mean_size": null}, "rev-vdW-DF2 against HSE06": {"on_each_member's_sign": {"agree": 4, "disagree": 0}, "on_each_pair's_order": {"agree": 0, "disagree": 0, "too_close_to_tell": 6}, "mean_difference": 0.255, "mean_absolute_difference_as_percent_of_the_mean_size": 49.0, "mean_absolute_difference_in_changes_between_members_as_percent_of_their_mean_size": null}}}]}